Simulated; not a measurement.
{"formula": "CsTi2Cl7", "space_group": "P2/c", "property": "band gap and magnetic moments under pressure", "method": {"name": "r²SCAN+U+rVV10 (U = 1.4 eV on Ti), from cells of slightly less and more volume with the shape and atoms relaxed, at 0 K", "program": "dft", "known_error": "In our tests of r²SCAN on nine mostly stiff crystals without moments, the gap's dE/d ln V was on average 1.0 eV from the measured one and its dE/dP 7 meV per GPa, though a soft crystal's error per GPa can be many times that, and those tests say nothing of a magnet's slopes."}, "notes": ["The remaining notes are on the crystal's structure and ground state.", "In our tests on five chlorides and bromides, the gap in r²SCAN with a U was up to 1.5 eV too narrow.", "r²SCAN+U+rVV10 can choose the wrong magnetic order, or give one to a crystal that really has none.", "A U can give moments to a compound with one d electron that really has none, as it does the metal SrVO₃, and VO₂, whose ions really pair."], "caution": "Some of these results are doubtful; see the notes after them.", "values": {"gap_slope_with_pressure_meV_per_GPa": -15.9, "gap_slope_with_log_volume_eV": 0.32, "least_direct_gap_slope_with_log_volume_eV": 0.47, "log_moment_slope_with_log_volume": 0.07, "hydrostatic_bulk_modulus_GPa": 20.4}, "structure": {"cell": {"a": 6.916, "b": 6.232, "c": 12.014, "beta": 92.28}, "sites": [["Cs", "2e", 0, 0.1239, 0.25], ["Ti", "4g", 0.4281, 0.2593, 0.5683], ["Cl", "2f", 0.5, 0.9217, 0.25], ["Cl", "4g", 0.1356, 0.377, 0.6237], ["Cl", "4g", 0.2746, 0.0821, 0.9972], ["Cl", "4g", 0.383, 0.4245, 0.3822]], "relaxed_in": "r²SCAN+U+rVV10 (U = 1.4 eV on Ti)", "starting_structure": "a measured one from the Crystallography Open Database"}, "ground_state": {"method": "r²SCAN+U+rVV10", "program": "dft", "energy_above_hull_meV_per_atom": 0, "band_gap_eV": 1.92, "magnetic_order": "antiferromagnetic", "kind_of_order_is_decided_in_this_method": false}, "notes_on_the_results": {"notes": ["With 2% less and more volume (steps of 0.02 in ln V), and the shape and atoms relaxed, in the same magnetic order, the pressure changes by +0.44 and −0.38 GPa, which is a bulk modulus of 20.4 GPa. Each 1% of volume changes a by 0.57%, b by 0.21% and c by 0.22%, and the angles too.", "The r²SCAN+U+rVV10 gap changes by −7 meV when squeezed and by +6 meV when stretched, so dE/d ln V is 0.32 eV and dE/dP is −15.9 meV per GPa.", "The least direct gap changes by −10 meV when squeezed and by +9 meV when stretched, so its dE/d ln V is 0.47 eV and its dE/dP is −23.0 meV per GPa.", "The integral of the spin density's size, which is 0.23 μB per atom, changes by −0.14% when squeezed and by +0.12% when stretched, so d ln m/d ln V is 0.07.", "A slope of under 1 eV in the volume is within the method's error, so even its sign is unsure."]}, "run_times": {"this_property": ["r²SCAN+U+rVV10 relaxation in a fixed cell, 7 runs (40 atoms, 36 k-points, spin-polarised): from 54 s (1 step) to 2.1 min (5 steps) on 16 vCPUs (AMD EPYC), summing to 11 min.", "r²SCAN+U+rVV10 single point with band energies, 3 runs (40 atoms, 36 k-points, spin-polarised): from 76 s to 1.9 min (both of those: bands at 39 k-points) on 16 vCPUs (AMD EPYC), summing to 4.9 min.", "Together these used 4.2 vCPU-hours."]}}